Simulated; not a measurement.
{"formula": "KCaCl3", "space_group": "Pm-3m", "property": "effective masses", "method": {"name": "r²SCAN+rVV10 without spin–orbit coupling or phonons, as the bare bands' conductivity masses, averaged over each edge's carriers at 300 K", "program": "Our DFT code and BoltzTraP2 26.3.1", "known_error": "In our tests against HSE06 with spin–orbit coupling, r²SCAN's mean masses were 8% off for the electrons of 12 semiconductors and 13% off for the holes of nine, which were mostly too light."}, "notes": ["The distance to the next band is the least at one k-point, among the states within 0.1 eV of the edge.", "Spin–orbit coupling splits a degenerate valence top, and in our tests on nine cubic crystals made the holes' density-of-states mass 1.8 times lighter.", "The remaining notes are on the crystal's structure and ground state.", "The gap of a halide in r²SCAN+rVV10 is typically 25 to 35% too narrow, by our tests."], "values": {"electron_mass_mₑ": 0.47, "electron_density_of_states_mass_mₑ": 0.46, "effective_density_of_conduction_states_at_300_K_per_cm3": 7.9e+18, "conduction_bottom_at": "Γ", "distance_to_the_next_conduction_band_eV": 0.71, "hole_mass_mₑ": 2.3, "hole_density_of_states_mass_mₑ": 8.8, "effective_density_of_valence_states_at_300_K_per_cm3": 6.6e+20, "valence_top_at": "R", "distance_to_the_next_valence_band_eV": 0.0}, "structure": {"cell": {"a": 5.315}, "sites": [["K", "1a", 0, 0, 0], ["Ca", "1b", 0.5, 0.5, 0.5], ["Cl", "3c", 0, 0.5, 0.5]], "relaxed_in": "r²SCAN+rVV10", "starting_structure": "a calculated one from the Materials Cloud three-dimensional crystals database, as copied in the data set Massive Atomic Diversity"}, "ground_state": {"method": "r²SCAN+rVV10", "program": "our DFT code", "energy_above_hull_meV_per_atom": 67, "magnetic_order": "none"}, "repeats": [{"of": "a calculation of effective masses", "report": ["Carrier masses, on the structure that our DFT code relaxed, by BoltzTraP2 on VASP's bands in r²SCAN+rVV10 without spin–orbit coupling, whose gap is 5.45 eV. They are averaged over the carriers in all of a band edge's valleys at 300 K, with one relaxation time.", "Electrons, whose edge lies at Γ: 0.47 mₑ in all directions. Their density-of-states mass, with all bands and valleys, is 0.47 mₑ. At the edge's own wavevector, the next band lies 0.80 eV higher. Among the states within 0.1 eV of the edge, that vertical distance falls to about 0.72 eV.", "Holes, whose edge lies at R: 2.25 mₑ in all directions. Their density-of-states mass, with all bands and valleys, is 8.90 mₑ. Three bands meet at the edge.", "Each run chooses its own uniform k-mesh, which here has 500 points, so part of any difference from another run may be the mesh's."], "run_times": {"this_calculation": ["BoltzTraP2, band interpolation and Boltzmann transport (5 atoms, 4 bands, 273 irreducible k-points): 4 s on 4 vCPUs (Intel Xeon)."]}}], "notes_on_the_results": {"notes": ["Three bands meet at the valence top.", "The remaining notes are on the crystal's structure and ground state.", "The crystal lies 67 meV per atom above another structure of this formula, one built by analogy with a form of KCaBr₃, in space group Cmcm."]}, "run_times": {"this_property": ["Our DFT code, r²SCAN+rVV10 single point with band energies, 3 runs (5 atoms, 54 k-points): from 9 s (bands at 28 k-points) to 18 s (bands at 142 k-points) on 4 vCPUs (AMD EPYC), summing to 42 s.", "Our DFT code, r²SCAN+rVV10 single point with band energies, 2 runs (5 atoms, 54 k-points, bands at 320 k-points): 6 to 11 s each on 16 vCPUs (AMD EPYC).", "BoltzTraP2, band interpolation and Boltzmann transport (5 atoms, 4 bands, 273 irreducible k-points): 4 s on 4 vCPUs (Intel Xeon).", "Together these used 7.6 vCPU-minutes."]}}